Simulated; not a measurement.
{"formula": "Y6RhP2S3", "space_group": "C2/m", "property": "relaxed structure and formation energy", "method": {"name": "r²SCAN", "program": "dft", "known_error": "On compounds other than oxides and halides in our tests, it missed measured formation enthalpies by 0.06 eV per atom and volumes by 1.6% on average. Its competing phases and elements may have used any of our builds. Put on one zero, their energies agreed within 0.13 meV per atom in nine of ten, but about one magnetic run in fifty ended in another state."}, "notes": ["A learned potential took the relaxation's first steps, and DFT finished it. No distortion of lower symmetry was looked for, except any that an order of spins or orbitals brings, so the crystal may be unstable against one.", "The hull is built from a list of measured and predicted phases of these elements, in the same method. Most of those were relaxed by a learned potential and then loosely by DFT, which in a few left the potential's cell as it was.", "In our tests the cohesive energies of 22 transition metals missed by 0.4 eV per atom on average, and a compound carries its elements' errors in proportion.", "The states at the Fermi level are averaged over about 0.1 eV.", "A label such as Y1 counts that element's sites, in the structure's order.", "Our list of phases has no other structure of this formula, so none was compared."], "values": {"formation_energy_eV_per_atom": -1.897, "energy_above_hull_meV_per_atom": 60, "cohesive_energy_eV_per_atom": 5.71, "band_gap_eV": 0.0, "states_at_fermi_level_per_eV_per_atom": 0.44, "unenhanced_sommerfeld_coefficient_mJ_per_K2_per_mol_of_atoms": 1.04, "density_g_per_cm3": 4.94, "volume_Å3_per_atom": 22.24, "magnetic_order": "none", "dimensions_of_bonding": 3, "is_polar": false, "nearest_neighbours_Å": {"Y–Rh": 2.74, "Y–P": 2.77, "Y–S": 2.82}, "neighbours": {"Y1": "1 Rh at 2.74 Å, 2 P at 2.79 Å and 3 S (1 at 2.82 and 2 at 2.86 Å)", "Y2": "3 P at 2.77 Å and 3 S (2 at 2.83 and 1 at 2.85 Å) [YP₃S₃ octahedron]", "Y3": "2 Rh at 2.79 Å, 1 P at 2.79 Å and 3 S (2 at 2.84 and 1 at 2.87 Å)", "Rh": "6 Y (2 at 2.74 and 4 at 2.79 Å) [octahedron]", "P": "6 Y (3 at 2.77 and 3 at 2.79 Å)", "S1 and S2": "6 Y at 2.82 to 2.87 Å"}, "shortest_distances_of_other_pairs_Å": {"Y–Y": 3.88, "Rh–Rh": 3.95}, "lowest_mixture_of_other_formulas": [{"formula": "Y3PS2", "space_group": "Immm", "share_of_atoms": 0.5, "formation_energy_eV_per_atom": -2.194, "structure_is_from": "Alexandria"}, {"formula": "Y2PS", "space_group": "R-3m", "share_of_atoms": 0.333, "formation_energy_eV_per_atom": -2.142, "structure_is_from": "the Materials Project"}, {"formula": "YRh", "space_group": "Pm-3m", "share_of_atoms": 0.167, "formation_energy_eV_per_atom": -0.874, "structure_is_from": "the Materials Project"}], "energy_above_that_mixture_meV_per_atom": 60}, "structure": {"cell": {"a": 17.335, "b": 3.949, "c": 8.022, "beta": 103.64}, "sites": [["Y", "4i", 0.1626, 0, 0.0868], ["Y", "4i", 0.1692, 0, 0.579], ["Y", "4i", 0.4994, 0, 0.7541], ["Rh", "2a", 0, 0, 0], ["P", "4i", 0.3337, 0, 0.6652], ["S", "2c", 0, 0, 0.5], ["S", "4i", 0.3303, 0, 0.1674]], "relaxed_in": "r²SCAN", "before_relaxation": {"source": "a calculated one from the Alexandria database", "space_group": "C2/m", "cell": {"a": 17.38, "b": 3.955, "c": 8.029, "beta": 103.57}, "sites": [["Y", "4i", 0.1644, 0, 0.0878], ["Y", "4i", 0.1694, 0, 0.5789], ["Y", "4i", 0.4989, 0, 0.7521], ["Rh", "2a", 0, 0, 0], ["P", "4i", 0.3336, 0, 0.6657], ["S", "2c", 0, 0, 0.5], ["S", "4i", 0.3309, 0, 0.1678]]}}, "notes_on_the_results": {"notes": ["Through its 2 P and 3 S, Y1 shares edges with 8 Y, and corners with 9 Y (Y–P/S–Y 87 to 180°). Through its 3 P and 3 S, Y2 shares edges with 12 Y, and corners with 6 Y (Y–P/S–Y 177 to 180°). Through its 1 P and 3 S, Y3 shares edges with 5 Y, and corners with 10 Y (Y–P/S–Y 87 to 180°). That count leaves out Rh.", "The formation energy is relative to hcp Y (ferromagnetic in r²SCAN, unlike the real metal; the moments lower that metal by about 40 meV per Y atom), fcc Rh, black P (measured enthalpies usually start from red P or else from white P, which lies higher) and orthorhombic S₈.", "No lower state came from starting with parallel or opposed spins."]}, "run_times": {"relaxation_and_ground_state": ["The learned potential PET-MAD, first guess at the structure, which DFT may not use (12 atoms): 14 s on 4 vCPUs (AMD EPYC).", "r²SCAN single point, 3 runs (12 atoms): from 13 s (144 k-points, light settings) to 18 s (36 k-points, spin-polarised) on 4 vCPUs (AMD EPYC), summing to 45 s.", "r²SCAN single point, 9 runs: from 9 s (12 atoms, 135 k-points, spin-polarised, light settings) to 32 s (24 atoms, 72 k-points, spin-polarised, light settings) on 16 vCPUs (AMD EPYC), summing to 2.4 min.", "r²SCAN relaxation (12 atoms, 160 k-points, 5 steps): 14 s on 16 vCPUs (AMD EPYC).", "r²SCAN single point with band energies (12 atoms, 200 k-points, bands at 239 k-points): 15 s on 16 vCPUs (AMD EPYC).", "Together these used 50 vCPU-minutes."]}}